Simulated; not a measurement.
{"formula": "InV(PO4)2", "space_group": "C2/m", "property": "lattice thermal conductivity", "of": {"temperature_K": 600}, "method": {"name": "the phonons' Boltzmann equation with three-phonon, four-phonon and isotope scattering but none by spins, and wave-like tunnelling between branches, on forces from r²SCAN+U", "program": "The DFT code, phono3py 4.13 and FourPhonon 1.3, with our own scripts for the force constants", "known_error": "In our test of r²SCAN near 300 K on 44 crystals that are bonded in three dimensions, it lay typically 13% above single crystals' measured values and 50% above polycrystals', and one in ten was off by a factor of 2. None of those was a metal or a magnet, or held hydrogen."}, "notes": ["The crystal is taken as perfectly ordered, and any mixing of its elements on one kind of site, as in a solid solution, would usually lower the conductivity, and greatly if their masses differ widely.", "The conductivity is a mean over directions, for the perfect lattice as it is at 0 K, whether or not that survives to this temperature.", "The force constants were fitted to the forces in 58 randomly displaced supercells, with Born charges found by perturbation theory with PBEsol+U, on the crystal as relaxed in that, with a U of 2.4 eV on V.", "The strongest bonds set the cubic forces' share, which says little of a loosely held atom.", "The carriers' medians are weighted by the heat that each mode carries, and that of the free path needn't be the product of the other two. These medians follow whichever modes still carry the heat, so more scattering can raise them.", "Branches are counted from the lowest at each wavevector.", "The phonons' mesh has 630 wavevectors, and a listed mode's share of the heat is that of all its equivalent wavevectors together. The modes nearest Γ also stand for the longer waves that the mesh misses, so their shares, and those of the lowest frequencies, depend on the mesh.", "Tunnelling between branches is in the conductivity, and is left out of the shares of the heat and of the medians.", "An element's sites are numbered in the order in which the structure lists them.", "The heat capacity and the diffusivity too are the vibrations' alone.", "Wavevectors q are in the reciprocal axes of the conventional cell.", "The remaining notes are on the crystal's structure and ground state.", "In our tests on oxides, the gap in r²SCAN with a U missed measured ones by 0.5 eV on average, and was about as often too wide as too narrow.", "r²SCAN+U can choose the wrong magnetic order, or give one to a crystal that really has none."], "values": {"conductivity_W_per_m_K": 5.2, "conductivity_by_axis_W_per_m_K": {"a": 4.4, "b": 6.7, "c": 4.6}, "principal_conductivities_W_per_m_K": [4.1, 4.8, 6.7], "isotopically_pure_conductivity_W_per_m_K": 5.2, "conductivity_in_100_nm_grains_W_per_m_K": 3.9, "conductivity_by_axis_within_one_100_nm_grain_W_per_m_K": {"a": 3.2, "b": 5.4, "c": 3.3}, "frequency_below_which_heat_is_carried_in_100_nm_grains_cm-1": {"50%": 96, "90%": 292}, "percent_of_heat_by_the_lowest_three_branches_in_100_nm_grains": 61, "lattice_thermal_diffusivity_mm2_per_s": 1.7, "isochoric_heat_capacity_MJ_per_m3_K": 3.13, "heat_carriers": {"median_free_path_nm": 17, "median_speed_km_per_s": 3.5, "median_lifetime_ps": 4.8, "percent_of_heat_capacity_that_carries_half_the_heat": 0.87}, "frequency_below_which_heat_is_carried_cm-1": {"50%": 75, "90%": 247}, "percent_of_heat_by_frequency_cm-1": {"0 to 50": 29, "50 to 100": 34, "100 to 150": 11, "150 to 200": 9, "200 to 250": 7, "250 to 300": 3, "300 to 350": 2, "350 to 400": 1, "over 400": 4}, "percent_of_heat_by_branch": {"1": 24, "2": 24, "3": 22, "4": 5, "5": 3, "6": 2, "7 to 36": 19}, "modes_that_carry_the_most_heat": [{"branch": 3, "at": "q = (1/5, 0, 0)", "equivalent_wavevectors": 2, "frequency_cm-1": 49, "speed_km_per_s": 5.8, "lifetime_ps": 25, "percent_of_heat": 3.6}, {"branch": 3, "at": "q = (0, 0, 1/7)", "equivalent_wavevectors": 2, "frequency_cm-1": 46, "speed_km_per_s": 6.2, "lifetime_ps": 23, "percent_of_heat": 3.1}, {"branch": 1, "at": "q = (0, 1/9, 1/7)", "equivalent_wavevectors": 4, "frequency_cm-1": 37, "speed_km_per_s": 3.6, "lifetime_ps": 37, "percent_of_heat": 3.0}, {"branch": 3, "at": "q = (0, 1/9, 0)", "equivalent_wavevectors": 2, "frequency_cm-1": 57, "speed_km_per_s": 7.6, "lifetime_ps": 15, "percent_of_heat": 2.9}, {"branch": 2, "at": "q = (0, 0, 1/7)", "equivalent_wavevectors": 2, "frequency_cm-1": 30, "speed_km_per_s": 4.2, "lifetime_ps": 39, "percent_of_heat": 2.4}, {"branch": 2, "at": "q = (0, 1/9, 1/7)", "equivalent_wavevectors": 4, "frequency_cm-1": 40, "speed_km_per_s": 3.9, "lifetime_ps": 26, "percent_of_heat": 2.4}, {"branch": 1, "at": "q = (1/5, 1/9, 0)", "equivalent_wavevectors": 4, "frequency_cm-1": 41, "speed_km_per_s": 3.6, "lifetime_ps": 23, "percent_of_heat": 2.0}, {"branch": 3, "at": "q = (1/5, 1/9, 0)", "equivalent_wavevectors": 4, "frequency_cm-1": 72, "speed_km_per_s": 6.2, "lifetime_ps": 7.4, "percent_of_heat": 1.9}], "heat_capacity_weighted_anharmonic_linewidth_percent_of_frequency": 2.9, "cubic_forces_at_classical_thermal_displacements_percent_of_harmonic": 18, "four_phonon_percent_of_heat_carrying_phonons_scattering": 9, "tunnelling_percent_of_conductivity": 9}, "structure": {"cell": {"a": 7.902, "b": 5.276, "c": 6.592, "beta": 89.67}, "sites": [["In", "2a", 0, 0, 0], ["V", "2c", 0, 0, 0.5], ["P", "4i", 0.3521, 0, 0.2575], ["O", "4i", 0.2394, 0, 0.4448], ["O", "4i", 0.2598, 0, 0.0565], ["O", "8j", 0.0338, 0.2578, 0.736]], "relaxed_in": "r²SCAN+U (U = 1 eV on V)", "starting_structure": "a guess, made by putting other elements into another crystal's structure, and relaxing or resizing it with learned potentials"}, "ground_state": {"method": "r²SCAN+U", "program": "dft", "energy_above_hull_meV_per_atom": 0, "magnetic_order": "antiferromagnetic"}, "notes_on_the_results": {"notes": ["The direction of the lowest principal value lies 35° from a.", "The forces are those of the antiferromagnetic state that was calculated, at 0 K. Its spins or orbitals then have less symmetry than the crystal, so the fit averages the force constants over their domains, and misses the harmonic forces by 0.4%. Heat that the spins carry is left out, and so is their scattering of phonons. That scattering would lower the lattice's part, above all where the spins are disordered. In our test at 300 K, MnF₂, MnO and MnTe, and NiO and Fe₂O₃ with a U, came out at 0.7 to 1.4 times their measured conductivities, but Cr₂O₃ at 3.4 times.", "The conductivity would be 9% higher without four-phonon scattering, and unchanged in the relaxation-time approximation.", "Our own correction for the longest sound waves, which phono3py's mesh samples poorly, gives 13% of the conductivity.", "The grains' walls are taken to scatter every phonon. The conductivity in grains includes 0.47 W/(m K) of tunnelling, which was calculated again with the walls' scattering added to the modes' widths. The values by axis within one grain include tunnelling.", "Tunnelling isn't calculated again for the mean values without four-phonon scattering and with one isotope of each element, but is held at 0.47 W/(m K).", "By the fitted force constants, the lowest optical mode at Γ is 112 cm⁻¹, moving the atoms mostly along b, with 54% of its kinetic energy on In and 34% on O (24% on O2); and the lowest mode of the waves that double the cell, at q = (1, 0, 1/2), is 68 cm⁻¹, moving the atoms mostly along b, with 78% of its kinetic energy on In and 17% on O (13% on O3). A mode can be low because its atoms are heavy, so these shares needn't show which atom is held most loosely.", "A separate calculation of its harmonic spectrum, by frozen waves, found no imaginary mode at its own wavevectors."]}, "run_times": {"this_property": ["Drawing of randomly displaced supercells: 3 s on 4 vCPUs (AMD EPYC).", "r²SCAN+U single point, 62 runs (spin-polarised): from 29 s (96 atoms, 4 k-points) to 2.6 min (120 atoms, 12 k-points) on 16 vCPUs, summing to 68 min.", "PBEsol+U single point, 3 runs (24 atoms, spin-polarised): from 10 s (45 k-points) to 33 s (160 k-points) on 16 vCPUs (AMD EPYC), summing to 58 s.", "PBEsol+U single point, 2 runs (24 atoms, 24 k-points, spin-polarised, light settings): 15 s each on 4 vCPUs (AMD EPYC).", "PBEsol+U search for the lowest filling of the orbitals, 2 runs (24 atoms, 12 k-points, spin-polarised, light settings): 13 to 31 s each on 4 vCPUs (AMD EPYC).", "PBEsol+U relaxation (24 atoms, 45 k-points, spin-polarised, 6 steps): 25 s on 16 vCPUs (AMD EPYC).", "PBEsol+U single point with band energies, 2 runs (24 atoms, 160 k-points, spin-polarised): 32 s (bands at 60 k-points) and 53 s (bands at 170 k-points) on 16 vCPUs (AMD EPYC).", "PBEsol+U DFPT permittivity and Born charges with their ground state (24 atoms, 72 k-points, further k-points of its own for the field's response, spin-polarised): 2.4 min on 16 vCPUs (AMD EPYC).", "phono3py and FourPhonon, phonon Boltzmann transport with three-phonon scattering and randomly sampled four-phonon processes, after a fit of force constants to given forces (12 atoms, 630 three-phonon q-points): 6.9 min on 16 vCPUs (Intel Xeon).", "Together these used 21 vCPU-hours."]}}